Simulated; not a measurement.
{"formula": "C12H4F4I2N2", "space_group": "P-1", "property": "relaxed structure and formation energy", "method": {"name": "r²SCAN+rVV10", "program": "dft", "known_error": "On molecular and organic crystals with hydrogen in our tests, none with a Hubbard U, it put 14 formation energies 0.1 eV per atom below their measured enthalpies, and made volumes 5% too small, on average. Its competing phases and elements may have used any of our builds. Put on one zero, their energies agreed within 0.13 meV per atom in nine of ten, but about one magnetic run in fifty ended in another state."}, "notes": ["The values with spin–orbit coupling rest on a further run, with no atom moved. All the others leave it out.", "The hull is built from a list of measured and predicted phases of these elements, in the same method. Most of those were relaxed by a learned potential and then loosely by DFT, which in a few left the potential's cell as it was.", "The cohesive energy is relative to free atoms, and not to free molecules.", "An organic compound can lie far above the hull and still keep, since its bonds change only over high barriers.", "The groups are judged by their atoms' distances, and leave out bonds to metals.", "A label such as C1 counts that element's sites, in the structure's order.", "The formation energy is relative to graphite, H₂ molecules, N₂ molecules, solid I₂ and F₂ molecules.", "Our list of phases has no other structure of this formula, so none was compared.", "In a crystal of molecules, the gap in r²SCAN+rVV10 was typically 35 to 45% narrower than by G₀W₀ in our tests."], "values": {"formation_energy_eV_per_atom": -0.191, "energy_above_hull_meV_per_atom": 383, "cohesive_energy_eV_per_atom": 5.1, "band_gap_eV": 2.38, "gap_is_direct": false, "least_direct_gap_eV": 2.45, "density_g_per_cm3": 2.57, "volume_Å3_per_atom": 13.65, "magnetic_order": "none", "formation_energy_with_spin_orbit_eV_per_atom": -0.19, "band_gap_with_spin_orbit_eV": 2.31, "least_direct_gap_with_spin_orbit_eV": 2.38, "covalent_groups_of_non_metals_per_formula_unit": {"C6H4N2": 1, "C6F4I2": 1}, "dimensions_of_bonding": 0, "is_polar": false, "nearest_neighbours_Å": {"C–H": 1.08, "C–N": 1.16, "C–F": 1.33, "C–C": 1.39, "C–I": 2.08}, "neighbours": {"C1 and C2": "1 H at 1.08 to 1.09 Å, 1 N at 1.33 to 1.34 Å and 1 C at 1.39 Å (N–C–C 123°)", "C3, C5, C9 and C12": "1 F at 1.33 to 1.34 Å and 2 C at 1.39 Å", "C4 and C10": "2 C at 1.39 Å (117 to 118° apart) and 1 I at 2.08 to 2.09 Å", "C6 and C7": "1 H at 1.08 Å and 2 C at 1.39 to 1.40 Å (C–C–C 118°)", "C8": "3 C (2 at 1.40 and 1 at 1.42 Å)", "C11": "1 N at 1.16 Å and 1 C at 1.42 Å (N–C–C 177°)", "H1, H2, H3 and H4": "1 C at 1.08 to 1.09 Å", "N1": "2 C at 1.33 and 1.34 Å (118° apart)", "N2": "1 C at 1.16 Å", "I1 and I2": "1 C at 2.08 to 2.09 Å", "F1, F2, F3 and F4": "1 C at 1.33 to 1.34 Å"}, "lowest_mixture_of_other_formulas": [{"formula": "C", "share_of_atoms": 0.482}, {"formula": "NH4(HF)3F", "space_group": "R3c", "share_of_atoms": 0.286, "formation_energy_eV_per_atom": -1.365, "structure_is_from": "the Materials Project"}, {"formula": "CF4", "space_group": "C2/c", "share_of_atoms": 0.089, "formation_energy_eV_per_atom": -2.036, "structure_is_from": "the Materials Project"}, {"formula": "I2", "share_of_atoms": 0.083}, {"formula": "N2", "space_group": "P4_2/mnm", "share_of_atoms": 0.059, "formation_energy_eV_per_atom": -0.047, "structure_is_from": "the Materials Project"}], "energy_above_that_mixture_meV_per_atom": 383}, "measured": ["Measured at 150 K: a = 4.334 Å, b = 6.229 Å, c = 26.005 Å, α = 88.44°, β = 87.48° and γ = 82.79° (Torubaev and Skabitskiy, CrystEngComm, 2019; COD 7234219). The relaxed volume is 5.8% smaller. In the measured cell, the relaxed fractional coordinates put every atom but H within 0.21 Å of its measured place, and every H within 0.35 Å. A measured place of H is often rough, above all where it was found with X-rays, which hardly see H and put it too near the atom that it is bonded to.", "Measured: volume 14.49 Å³/atom (150 K, diffraction)."], "structure": {"cell": {"a": 4.268, "b": 6.094, "c": 25.533, "alpha": 87.23, "beta": 87.86, "gamma": 81.15}, "sites": [["C", "2i", 0.0069, 0.1337, 0.1818], ["C", "2i", 0.0279, 0.8687, 0.249], ["C", "2i", 0.0613, 0.0659, 0.4487], ["C", "2i", 0.0933, 0.1172, 0.5416], ["C", "2i", 0.1544, 0.1805, 0.4896], ["C", "2i", 0.1717, 0.2667, 0.2095], ["C", "2i", 0.196, 0.9876, 0.2801], ["C", "2i", 0.268, 0.1911, 0.2597], ["C", "2i", 0.3525, 0.3138, 0.0038], ["C", "2i", 0.4074, 0.4076, 0.9543], ["C", "2i", 0.4376, 0.324, 0.2892], ["C", "2i", 0.4455, 0.4042, 0.0484], ["H", "2i", 0.0386, 0.2883, 0.7362], ["H", "2i", 0.071, 0.8147, 0.8575], ["H", "2i", 0.2255, 0.4231, 0.1922], ["H", "2i", 0.2661, 0.9248, 0.3189], ["N", "2i", 0.0644, 0.061, 0.7991], ["N", "2i", 0.4247, 0.5629, 0.6884], ["I", "2i", 0.2215, 0.2985, 0.602], ["I", "2i", 0.2798, 0.2701, 0.8861], ["F", "2i", 0.1254, 0.135, 0.3996], ["F", "2i", 0.2059, 0.1355, 0.0096], ["F", "2i", 0.308, 0.3523, 0.4782], ["F", "2i", 0.3889, 0.3047, 0.0949]], "relaxed_in": "r²SCAN+rVV10", "before_relaxation": {"source": "a measured one from the Crystallography Open Database", "space_group": "P-1", "cell": {"a": 4.334, "b": 6.229, "c": 26.005, "alpha": 88.44, "beta": 87.48, "gamma": 82.79}, "sites": [["C", "2i", 0.04, 0.1078, 0.1822], ["C", "2i", 0.043, 0.8644, 0.2493], ["C", "2i", 0.0526, 0.0653, 0.4501], ["C", "2i", 0.0983, 0.1157, 0.541], ["C", "2i", 0.1483, 0.1789, 0.49], ["C", "2i", 0.195, 0.2458, 0.2094], ["C", "2i", 0.199, 0.9904, 0.2798], ["C", "2i", 0.2778, 0.1849, 0.2588], ["C", "2i", 0.3579, 0.3167, 0.0013], ["C", "2i", 0.3963, 0.4205, 0.9541], ["C", "2i", 0.447, 0.3258, 0.2879], ["C", "2i", 0.4558, 0.3944, 0.0456], ["H", "2i", 0.0109, 0.2689, 0.7367], ["H", "2i", 0.0162, 0.8513, 0.8519], ["H", "2i", 0.244, 0.379, 0.1944], ["H", "2i", 0.25, 0.9455, 0.3139], ["N", "2i", 0.0334, 0.0805, 0.7983], ["N", "2i", 0.427, 0.5592, 0.6901], ["I", "2i", 0.2297, 0.2956, 0.6007], ["I", "2i", 0.2589, 0.298, 0.8859], ["F", "2i", 0.1097, 0.1335, 0.4014], ["F", "2i", 0.212, 0.1382, 0.0041], ["F", "2i", 0.2983, 0.35, 0.4785], ["F", "2i", 0.4119, 0.2838, 0.0898]]}}, "notes_on_the_results": {"notes": ["DFT reaches this structure both by itself and after a learned potential has taken the relaxation's first steps. No distortion of lower symmetry was looked for, except any that an order of spins or orbitals brings, so the crystal may be unstable against one.", "Its volume ends 6% smaller than in the measured structure from which it began. The calculation leaves out thermal and zero-point expansion.", "The strongest bonds, judged by their lengths, form separate C₆H₄N₂ and C₆I₂F₄ groups, and the shortest contact between those is H–F at 2.46 Å. Between atoms other than H it is F–F at 2.66 Å.", "No moments survive from a start with parallel spins.", "The band gap is indirect, from Γ to the zone-boundary point k = (0, 0.5, 0.5). The least direct gap lies at Γ. Here k is in the reciprocal axes of the conventional cell."]}, "run_times": {"relaxation_and_ground_state": ["The learned potential PET-MAD, first guess at the structure, which DFT may not use (48 atoms): 41 s on 4 vCPUs (AMD EPYC).", "r²SCAN+rVV10 single point, 3 runs (48 atoms): from 6 s (18 k-points) to 55 s (20 k-points, spin-polarised) on 16 vCPUs, summing to 72 s.", "r²SCAN+rVV10 relaxation, 4 runs (48 atoms): from 31 s (60 k-points, 2 steps) to 77 s (20 k-points, 14 steps) on 16 vCPUs (Intel Xeon), summing to 3.2 min.", "r²SCAN+rVV10 single point with band energies, 2 runs (48 atoms, 20 k-points): 35 s (bands at 28 k-points) and 51 s (bands at 71 k-points) on 16 vCPUs (Intel Xeon).", "r²SCAN+rVV10+SOC single point with band energies (48 atoms, 18 k-points, bands at 14 k-points): 45 s on 16 vCPUs (Intel Xeon).", "Together these used 1.8 vCPU-hours."]}}